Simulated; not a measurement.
{"formula": "Ba4Ge3S9Cl2", "space_group": "P6_3", "property": "the gap and the moments in a hybrid functional", "method": {"name": "a hybrid functional, starting from the crystal as relaxed in r²SCAN+rVV10", "program": "dft", "settings": {"hybrid": "B3LYP"}, "run_in": "B3LYP", "as_run": ["The DFT code calculated the crystal as relaxed in r²SCAN+rVV10, with no atom moved, in B3LYP, which has 20% exact exchange at every range, with parameters fitted to molecules."], "in_general": "Bands and any moments are made self-consistent in the hybrid from the ground state's magnetic order, with atoms held and without spin–orbit coupling. The less a crystal screens, the more exact exchange it needs. In our tests against 125 nonmagnetic solids' measured gaps, HSE06 was mostly nearer where PBE0 gave under 5 eV, which averaged 0.5 too wide. PBE0 was nearer above. Beyond 6.5 eV both fell short. The DFT code gives the levels and the moments, and our own scripts find the band edges among them."}, "notes": ["The DFT code calculated the crystal as relaxed in r²SCAN+rVV10, with no atom moved, in B3LYP, which has 20% exact exchange at every range, with parameters fitted to molecules."], "structure": {"cell": {"a": 9.787, "c": 12.058}, "sites": [["Ba", "2b", "1/3", "2/3", 0], ["Ba", "6c", 0.076, 0.3294, 0.6836], ["Ge", "6c", 0.1154, 0.4459, 0.3524], ["S", "6c", 0.0707, 0.7535, 0.9393], ["S", "6c", 0.0863, 0.4241, 0.1738], ["S", "6c", 0.1147, 0.6635, 0.4164], ["Cl", "2a", 0, 0, 0.2196], ["Cl", "2b", "1/3", "2/3", 0.7411]], "relaxed_in": "r²SCAN+rVV10", "starting_structure": "a measured one from the Crystallography Open Database"}, "values": {"band_gap_by_B3LYP_in_eV": 4.04}, "notes_on_the_results": {"notes": ["Band gap (B3LYP): 4.04 eV, indirect, from M to Γ. The least direct gap is 4.09 eV, at Γ. r²SCAN+rVV10's own gap is 3.05 eV, and its least direct gap is 3.10 eV."]}, "run_times": {"this_calculation": ["B3LYP single point with band energies (36 atoms, 2×2×2 k-mesh, bands at 2 k-points): 47 s on 32 vCPUs (Intel Xeon)."]}}